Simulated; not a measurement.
{"formula": "CuCl", "space_group": "F-43m", "property": "the gap in a hybrid made for molecules, with unscreened exchange at long range", "method": {"name": "a long-range corrected hybrid, starting from the crystal as relaxed in r²SCAN", "program": "dft", "settings": {"hybrid": "LC-wPBE"}, "run_in": "LC-ωPBE", "as_run": ["The DFT code calculated the crystal as relaxed in r²SCAN, with no atom moved, in LC-ωPBE, which has no exact exchange at short range and 100% at long range, on PBE."], "in_general": "CAM-B3LYP (Yanai et al., 2004) and LC-ωPBE (Vydrov and Scuseria, 2006) lack a crystal's screening. Spin–orbit coupling and zero-point motion are left out. Allowing for those, in our tests CAM-B3LYP's gaps were 1 to 3 eV too wide in semiconductors and main-group oxides, and LC-ωPBE's 4 to 5, reaching 5 and 7 with partly filled d shells. CAM-B3LYP was within about 1 eV in alkali halides and alkaline-earth fluorides. The DFT code gives the levels and the moments. Our own scripts find the band edges, taking levels between the k-mesh's points from a like hybrid of shorter range."}, "notes": ["The DFT code calculated the crystal as relaxed in r²SCAN, with no atom moved, in LC-ωPBE, which has no exact exchange at short range and 100% at long range, on PBE."], "values": {"band_gap_by_LC-ωPBE_in_eV": 7.57}, "structure": {"cell": {"a": 5.357}, "sites": [["Cu", "4a", 0, 0, 0], ["Cl", "4c", 0.25, 0.25, 0.25]], "relaxed_in": "r²SCAN", "starting_structure": "a measured one from the Crystallography Open Database"}, "notes_on_the_results": {"notes": ["Band gap (LC-ωPBE): 7.57 eV, direct, at Γ. r²SCAN's own gap is 0.97 eV, and direct."]}, "run_times": {"this_calculation": ["LC-ωPBE single point (2 atoms, 7×7×7 k-mesh): 6 s on 16 vCPUs (Intel Xeon)."]}}